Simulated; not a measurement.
{"formula": "BaAs3", "space_group": "C2/m", "property": "Seebeck coefficient against doping and temperature", "of": {"carriers": "electrons"}, "method": {"name": "Boltzmann equation at a constant relaxation time, on r²SCAN's bands with spin–orbit coupling and without rVV10", "program": "The DFT code and BoltzTraP2 26.3.1", "known_error": "In our tests on six undoped semimetals at 300 K, it had the wrong sign in four, and missed the measured coefficients by 9 to 177 μV/K. In later tests with the DFT code on ScAs and WSi₂, whose bands overlap by over 1 eV, it had the right signs, and missed their small coefficients by up to 7 μV/K. Our only test on a doped crystal whose bands overlap by over 0.1 eV in r²SCAN was Cu₃SbSe₄, which is really a semiconductor, and there it missed measured coefficients by up to 340 μV/K."}, "notes": ["BoltzTraP2 interpolated the bands from 730 k-points that symmetry leaves distinct, and misses further points near the edges by about 1 meV.", "Each mass is that of one parabolic band with as many electrons and the same conductivity or Seebeck coefficient. Those are of the electrons alone, and count the undoped crystal's own among them.", "The values without an axis are for grains of all orientations side by side. In so low a symmetry the axes are the conductivity's principal ones, which are found anew at each doping and temperature.", "While one sign of carrier conducts, the coefficient depends on how the relaxation time changes with energy, and not on its length. The second set of values has scattering in proportion to the density of states, which in doped crystals missed measurements by more, nearly always falling short, and sometimes had the wrong sign. Among undoped semimetals it had the measured sign in CoSi, NbP, NbAs, TaAs and ScAs, but on r²SCAN's bands not in Fe₂VAl.", "Doping only moves the Fermi level in the static crystal's bands, which is crude at 10²¹ per cm³. Phonon drag and polarons are left out, and whether the crystal can be so doped or so heated isn't calculated."], "caution": "Some of these results are doubtful; see the notes after them.", "values": {"net_doping_per_cm3": [1e+18, 1e+19, 1e+20, 1e+21], "seebeck_coefficient_microvolt_per_K": {"300 K": [5, 2, -26, -37], "600 K": [-3, -7, -39, -67], "900 K": [-15, -18, -46, -90]}, "seebeck_coefficient_with_scattering_by_density_of_states_microvolt_per_K": {"300 K": [5, 1, -32, 2], "600 K": [11, 9, -14, 3], "900 K": [21, 20, 7, -3]}, "seebeck_coefficient_by_axis_microvolt_per_K": {"best conducting": {"300 K": [11, 9, -18, -41], "600 K": [6, 3, -30, -71], "900 K": [-7, -10, -39, -91]}, "second": {"300 K": [16, 12, -32, -37], "600 K": [22, 18, -32, -71], "900 K": [30, 26, -15, -103]}, "third": {"300 K": [-74, -72, -55, -19], "600 K": [-124, -122, -95, -42], "900 K": [-163, -161, -135, -61]}}, "conductivity_over_relaxation_time_1e18_per_ohm_m_s": {"300 K": [14, 14, 15, 64], "600 K": [17, 17, 18, 62], "900 K": [21, 22, 23, 60]}, "conductivity_over_relaxation_time_by_axis_1e18_per_ohm_m_s": {"best conducting": {"300 K": [27, 27, 27, 120], "600 K": [33, 33, 34, 120], "900 K": [42, 42, 43, 110]}, "second": {"300 K": [10, 10, 11, 44], "600 K": [13, 13, 13, 44], "900 K": [16, 16, 16, 43]}, "third": {"300 K": [3.7, 3.9, 5.6, 26], "600 K": [5.3, 5.4, 7.4, 24], "900 K": [7.0, 7.2, 9.2, 23]}}, "undoped_seebeck_coefficient_microvolt_per_K": {"300 K": 5, "600 K": -3, "900 K": -15}, "undoped_seebeck_coefficient_with_scattering_by_density_of_states_microvolt_per_K": {"300 K": 5, "600 K": 12, "900 K": 21}, "undoped_seebeck_coefficient_by_axis_microvolt_per_K": {"best conducting": {"300 K": 12, "600 K": 7, "900 K": -7}, "second": {"300 K": 16, "600 K": 23, "900 K": 30}, "third": {"300 K": -74, "600 K": -125, "900 K": -163}}, "undoped_conductivity_over_relaxation_time_1e18_per_ohm_m_s": {"300 K": 14, "600 K": 17, "900 K": 21}, "undoped_conductivity_over_relaxation_time_by_axis_1e18_per_ohm_m_s": {"best conducting": {"300 K": 27, "600 K": 33, "900 K": 42}, "second": {"300 K": 10, "600 K": 13, "900 K": 16}, "third": {"300 K": 3.7, "600 K": 5.2, "900 K": 7.0}}, "undoped_carriers_of_each_sign_per_cm3": {"300 K": 6.7e+19, "600 K": 9.3e+19, "900 K": 1.3e+20}, "fermi_level_above_the_conduction_band_bottom_eV": {"300 K": [0.1, 0.1, 0.14, 0.42], "600 K": [0.1, 0.1, 0.14, 0.4], "900 K": [0.09, 0.09, 0.13, 0.38]}, "conductivity_mass_in_electron_masses": {"300 K": [0.28, 0.28, 0.3, 0.44], "600 K": [0.31, 0.31, 0.33, 0.46], "900 K": [0.35, 0.35, 0.36, 0.48]}, "seebeck_mass_in_electron_masses": {"300 K": [0.62, 0.62, 0.63, 1.2], "600 K": [0.66, 0.66, 0.68, 1.2], "900 K": [0.76, 0.76, 0.79, 1.1]}, "highest_power_factor_over_relaxation_time_1e10_W_per_m_K2_s": {"300 K": 9.0, "600 K": 28, "900 K": 48}, "doping_at_that_power_factor_per_cm3": {"300 K": 1e+21, "600 K": 1e+21, "900 K": 1e+21}, "seebeck_coefficient_at_that_power_factor_microvolt_per_K": {"300 K": -38, "600 K": -67, "900 K": -90}, "overlap_of_these_bands_eV": 0.19}, "structure": {"cell": {"a": 10.164, "b": 7.783, "c": 6.046, "beta": 113.39}, "sites": [["Ba", "4i", 0.1634, 0, 0.3371], ["As", "4i", 0.4953, 0, 0.2027], ["As", "8j", 0.1391, 0.2348, 0.8173]], "relaxed_in": "r²SCAN+rVV10", "starting_structure": "a calculated one from the Materials Project"}, "ground_state": {"method": "r²SCAN+rVV10", "program": "dft", "energy_above_hull_meV_per_atom": 0, "magnetic_order": "none"}, "notes_on_the_results": {"notes": ["The undoped crystal's own electrons and holes change the coefficient by 10 μV/K or more up to 10²⁰ per cm³ at 300 K, up to 10²⁰ at 600 K and up to 10²⁰ at 900 K, and the second set's often at heavier doping and lower temperature too. Those values, of which some even have their sign reversed, hang on the overlap, and on giving electrons and holes the same relaxation time. r²SCAN can close a real gap.", "The bands have an overlap of 0.19 eV, against an overlap of 0.19 eV without spin–orbit coupling. A narrow gap or an overlap can change much with the method, and these results with it.", "Within 0.3 eV of their bottom, the conduction bands have minima at a point near k = (0.83, 0, 0.12) (2 valleys) and at a point near k = (0.1, 0, 0.46) (2 valleys, 0.07 eV higher). Here k is in the reciprocal axes of the conventional cell. Valleys with a barrier of under 15 meV between them count as one.", "If the real crystal has a gap, even HSE06 may leave it too narrow or closed, since the structure was relaxed without one, which can move the bonds that set it.", "The undoped values hang on the overlap, and the coefficient above all on the assumption that electrons and holes have the same relaxation time. At 600 and 900 K the two sets disagree even in its sign, so the bands alone don't settle it.", "The highest power factor is sought among the dopings of 10¹⁷ to 10²¹ per cm³ that give the coefficient the carriers' own sign, and leave the Fermi level within 0.5 eV of the overlap. At 600 and 900 K it is still rising at one of those limits. At 300, 600 and 900 K its coefficient is under 100 μV/K in size, so the carriers' own conduction of heat would leave a poor thermoelectric.", "The remaining notes are on the crystal's structure and ground state.", "Learned potentials relaxed some other structures of this formula and put them higher, and DFT didn't calculate them, so one may still be lower."]}, "run_times": {"this_property": ["r²SCAN single point (8 atoms, 48 k-points): 8 s on 4 vCPUs (AMD EPYC).", "r²SCAN single point (8 atoms, 384 k-points): 10 s on 16 vCPUs (AMD EPYC).", "r²SCAN single point with band energies (8 atoms, 196 k-points, bands at 303 k-points): 17 s on 16 vCPUs (AMD EPYC).", "r²SCAN single point with band energies (8 atoms, 196 k-points, bands at 38 k-points): 17 s on 4 vCPUs (AMD EPYC).", "r²SCAN+SOC single point with band energies, 4 runs (8 atoms, 252 k-points): from 31 s (bands at 54 k-points) to 76 s (bands at 203 k-points) on 16 vCPUs (AMD EPYC), summing to 4.0 min.", "BoltzTraP2, band interpolation and Boltzmann transport (8 atoms, 6 bands, 730 irreducible k-points): 24 s on 4 vCPUs (Intel Xeon).", "BoltzTraP2, band interpolation and search for valleys (8 atoms, 6 bands, 730 irreducible k-points): 20 s on 4 vCPUs (Intel Xeon).", "Together these used 75 vCPU-minutes."]}}